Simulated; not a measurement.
{"series": "Ions by the loss of NtBu from Mo(NtBu)Fₙ, in the gas", "what_changes": "the number of F ligands, n", "about": "These values are gathered from the members' own records, and the series may have further members that aren't given here. A pair of members is compared in the methods that have both. The methods disagree on it if two put it in opposite orders, each by more than any stated margin, and it's otherwise too close to tell if one is within that margin. Signs are counted likewise. A percentage is null where the mean size is within the margin. Agreement between methods doesn't show that they're right.", "quantities": [{"quantity": "the threshold at 0 K of dissociative attachment, with the electron on what is lost, in eV", "methods_and_checks": ["A threshold is the least energy that an electron has to bring for the parts at rest, with no barrier or resonance calculated, and a negative one means that the step gives out energy. Single points in PySCF, in a triple-zeta basis with diffuse functions (quadruple zeta for CCSD(T)), on ωB97X-D3(BJ) structures, with a shared spin–orbit shift and, unless the value is vertical, zero-point energy. A member may never have been made. Each ion has the lowest form that any start reached. Other isomers weren't searched for, and may lie lower. Thresholds of attachment aren't checked against measurements."], "members": [{"member": "e⁻ + Mo(NtBu) → Mo + NtBu⁻", "note": "The methods disagree on the spin of Mo(NtBu): the quintet is lower in PBE0-D3(BJ) and r²SCAN-D4, by up to 0.35 eV. The relaxed Mo(NtBu) is taken as the triplet in every method. ωB97M-V is 0.37 eV from CCSD(T) for this value, so the main value is unsure. Its own record has more doubts.", "ωB97M-V": 3.05, "PBE0-D3(BJ)": 2.77, "r²SCAN-D4": 2.58, "B2GP-PLYP-D3(BJ)": 3.49, "CCSD(T)": 3.43}, {"member": "e⁻ + Mo(NtBu)F → MoF + NtBu⁻", "note": "ωB97M-V is 0.43 eV from CCSD(T) for this value, so the main value is unsure.", "ωB97M-V": 4.39, "PBE0-D3(BJ)": 4.47, "r²SCAN-D4": 4.42, "B2GP-PLYP-D3(BJ)": 4.89, "CCSD(T)": 4.82}, {"member": "e⁻ + Mo(NtBu)F2 → MoF2 + NtBu⁻", "ωB97M-V": 4.5, "PBE0-D3(BJ)": 4.57, "r²SCAN-D4": 4.56, "B2GP-PLYP-D3(BJ)": 4.93}], "agreement": {"margin": 0.05, "all methods": {"on_each_member's_sign": {"agree": 3, "disagree": 0}, "on_each_pair's_order": {"agree": 2, "disagree": 0, "too_close_to_tell": 1}}, "PBE0-D3(BJ) against ωB97M-V": {"on_each_member's_sign": {"agree": 3, "disagree": 0}, "on_each_pair's_order": {"agree": 3, "disagree": 0}, "mean_difference": -0.0433, "mean_absolute_difference_as_percent_of_the_mean_size": 3.6, "mean_absolute_difference_in_changes_between_members_as_percent_of_their_mean_size": 24.8}, "r²SCAN-D4 against ωB97M-V": {"on_each_member's_sign": {"agree": 3, "disagree": 0}, "on_each_pair's_order": {"agree": 3, "disagree": 0}, "mean_difference": -0.127, "mean_absolute_difference_as_percent_of_the_mean_size": 4.7, "mean_absolute_difference_in_changes_between_members_as_percent_of_their_mean_size": 36.6}, "B2GP-PLYP-D3(BJ) against ωB97M-V": {"on_each_member's_sign": {"agree": 3, "disagree": 0}, "on_each_pair's_order": {"agree": 2, "disagree": 0, "too_close_to_tell": 1}, "mean_difference": 0.457, "mean_absolute_difference_as_percent_of_the_mean_size": 11.5, "mean_absolute_difference_in_changes_between_members_as_percent_of_their_mean_size": 4.8}, "CCSD(T) against ωB97M-V": {"on_each_member's_sign": {"agree": 2, "disagree": 0}, "on_each_pair's_order": {"agree": 1, "disagree": 0}, "mean_difference": 0.405, "mean_absolute_difference_as_percent_of_the_mean_size": 10.9, "mean_absolute_difference_in_changes_between_members_as_percent_of_their_mean_size": 3.7}}}, {"quantity": "the threshold at 0 K of dissociative ionisation, in eV", "methods_and_checks": ["A threshold is the least energy that an electron has to bring for the parts at rest, with no barrier or resonance calculated, and a negative one means that the step gives out energy. Single points in PySCF, in a triple-zeta basis with diffuse functions (quadruple zeta for CCSD(T)), on ωB97X-D3(BJ) structures, with a shared spin–orbit shift and, unless the value is vertical, zero-point energy. A member may never have been made. Each ion has the lowest form that any start reached. Other isomers weren't searched for, and may lie lower. The check that follows covers only the members that are marked as within it. On 16 measured thresholds of dissociative ionisation (of halomethanes, three hydrides and three carbonyls), ωB97M-V is off by a mean of 0.25 eV (2.1%), which passes the limit of 3% that was set beforehand, as do its trends."], "members": [{"member": "e⁻ + Mo(NtBu) → Mo⁺ + NtBu + 2 e⁻", "note": "The methods disagree on the spin of Mo(NtBu): the quintet is lower in PBE0-D3(BJ) and r²SCAN-D4, by up to 0.35 eV. The relaxed Mo(NtBu) is taken as the triplet in every method. ωB97M-V is 0.59 eV from CCSD(T) for this value, so the main value is unsure. Its own record has more doubts.", "ωB97M-V": 10.25, "PBE0-D3(BJ)": 10.16, "r²SCAN-D4": 10.34, "B2GP-PLYP-D3(BJ)": 10.7, "CCSD(T)": 10.84}, {"member": "e⁻ + Mo(NtBu)F → MoF⁺ + NtBu + 2 e⁻", "note": "ωB97M-V is 0.63 eV from CCSD(T) for this value, so the main value is unsure. CCSD(T) is unsure, since its triples move it by 0.68 eV for this value.", "ωB97M-V": 12.53, "PBE0-D3(BJ)": 12.72, "r²SCAN-D4": 12.97, "B2GP-PLYP-D3(BJ)": 13.03, "CCSD(T)": 13.16}, {"member": "e⁻ + Mo(NtBu)F2 → MoF2⁺ + NtBu + 2 e⁻", "ωB97M-V": 13.45, "PBE0-D3(BJ)": 13.55, "r²SCAN-D4": 13.73, "B2GP-PLYP-D3(BJ)": 13.92}], "agreement": {"margin": 0.05, "all methods": {"on_each_member's_sign": {"agree": 3, "disagree": 0}, "on_each_pair's_order": {"agree": 3, "disagree": 0}}, "PBE0-D3(BJ) against ωB97M-V": {"on_each_member's_sign": {"agree": 3, "disagree": 0}, "on_each_pair's_order": {"agree": 3, "disagree": 0}, "mean_difference": 0.0667, "mean_absolute_difference_as_percent_of_the_mean_size": 1.0, "mean_absolute_difference_in_changes_between_members_as_percent_of_their_mean_size": 8.8}, "r²SCAN-D4 against ωB97M-V": {"on_each_member's_sign": {"agree": 3, "disagree": 0}, "on_each_pair's_order": {"agree": 3, "disagree": 0}, "mean_difference": 0.27, "mean_absolute_difference_as_percent_of_the_mean_size": 2.2, "mean_absolute_difference_in_changes_between_members_as_percent_of_their_mean_size": 10.9}, "B2GP-PLYP-D3(BJ) against ωB97M-V": {"on_each_member's_sign": {"agree": 3, "disagree": 0}, "on_each_pair's_order": {"agree": 3, "disagree": 0}, "mean_difference": 0.473, "mean_absolute_difference_as_percent_of_the_mean_size": 3.9, "mean_absolute_difference_in_changes_between_members_as_percent_of_their_mean_size": 1.6}, "CCSD(T) against ωB97M-V": {"on_each_member's_sign": {"agree": 2, "disagree": 0}, "on_each_pair's_order": {"agree": 1, "disagree": 0}, "mean_difference": 0.61, "mean_absolute_difference_as_percent_of_the_mean_size": 5.4, "mean_absolute_difference_in_changes_between_members_as_percent_of_their_mean_size": 1.8}}}, {"quantity": "the threshold at 0 K of dissociative attachment, with the electron on what remains, in eV", "methods_and_checks": ["A threshold is the least energy that an electron has to bring for the parts at rest, with no barrier or resonance calculated, and a negative one means that the step gives out energy. Single points in PySCF, in a triple-zeta basis with diffuse functions (quadruple zeta for CCSD(T)), on ωB97X-D3(BJ) structures, with a shared spin–orbit shift and, unless the value is vertical, zero-point energy. A member may never have been made. Each ion has the lowest form that any start reached. Other isomers weren't searched for, and may lie lower. Thresholds of attachment aren't checked against measurements."], "members": [{"member": "e⁻ + Mo(NtBu) → Mo⁻ + NtBu", "note": "The methods disagree on the spin of Mo(NtBu): the quintet is lower in PBE0-D3(BJ) and r²SCAN-D4, by up to 0.35 eV. The relaxed Mo(NtBu) is taken as the triplet in every method. CCSD(T) is unsure, since its triples move it by 0.70 eV for this value. Its own record has more doubts.", "ωB97M-V": 2.72, "PBE0-D3(BJ)": 2.62, "r²SCAN-D4": 2.54, "B2GP-PLYP-D3(BJ)": 3.16, "CCSD(T)": 3.05}, {"member": "e⁻ + Mo(NtBu)F → MoF⁻ + NtBu", "note": "The methods disagree on the spin of MoF⁻: the septet is lower in r²SCAN-D4, by up to 0.07 eV. The relaxed MoF⁻ is taken as the quintet in every method. ωB97M-V is 0.42 eV from CCSD(T) for this value, so the main value is unsure.", "ωB97M-V": 3.79, "PBE0-D3(BJ)": 4.03, "r²SCAN-D4": 4.1, "B2GP-PLYP-D3(BJ)": 4.34, "CCSD(T)": 4.21}, {"member": "e⁻ + Mo(NtBu)F2 → MoF2⁻ + NtBu", "note": "The quartet of MoF2⁻ lies too close to its sextet to be sure of its spin.", "ωB97M-V": 3.49, "PBE0-D3(BJ)": 3.38, "r²SCAN-D4": 3.51, "B2GP-PLYP-D3(BJ)": 3.81}], "agreement": {"margin": 0.05, "all methods": {"on_each_member's_sign": {"agree": 3, "disagree": 0}, "on_each_pair's_order": {"agree": 3, "disagree": 0}}, "PBE0-D3(BJ) against ωB97M-V": {"on_each_member's_sign": {"agree": 3, "disagree": 0}, "on_each_pair's_order": {"agree": 3, "disagree": 0}, "mean_difference": 0.01, "mean_absolute_difference_as_percent_of_the_mean_size": 4.5, "mean_absolute_difference_in_changes_between_members_as_percent_of_their_mean_size": 32.7}, "r²SCAN-D4 against ωB97M-V": {"on_each_member's_sign": {"agree": 3, "disagree": 0}, "on_each_pair's_order": {"agree": 3, "disagree": 0}, "mean_difference": 0.05, "mean_absolute_difference_as_percent_of_the_mean_size": 5.1, "mean_absolute_difference_in_changes_between_members_as_percent_of_their_mean_size": 45.8}, "B2GP-PLYP-D3(BJ) against ωB97M-V": {"on_each_member's_sign": {"agree": 3, "disagree": 0}, "on_each_pair's_order": {"agree": 3, "disagree": 0}, "mean_difference": 0.437, "mean_absolute_difference_as_percent_of_the_mean_size": 13.1, "mean_absolute_difference_in_changes_between_members_as_percent_of_their_mean_size": 21.5}, "CCSD(T) against ωB97M-V": {"on_each_member's_sign": {"agree": 2, "disagree": 0}, "on_each_pair's_order": {"agree": 1, "disagree": 0}, "mean_difference": 0.375, "mean_absolute_difference_as_percent_of_the_mean_size": 11.5, "mean_absolute_difference_in_changes_between_members_as_percent_of_their_mean_size": 8.4}}}]}